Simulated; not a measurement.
{"formula": "Rh6Sn5B2", "space_group": "P-62m", "property": "phonon-limited electrical resistivity", "method": {"name": "Harmonic phonons and their coupling to the electrons by linear response in PBEsol, with spin–orbit coupling, and then the Boltzmann equation, whose result our own script scales to the converged plasma energy", "program": "dft", "known_error": "In our tests on 16 heavy metals it gave 0.6 to 1.3 times the measured resistivities, and typically 0.85 times."}, "notes": ["The mesh of phonons stands for a supercell 11 Å wide. The electrons' smearing of 0.4 eV, with which the phonons were calculated, can hide a weak charge-density wave. For the sums over the Fermi surface, the phonons and their coupling were interpolated onto a much denser mesh.", "The resistivity that is given without an axis is the inverse of the conductivity's mean over directions, the mean free path is a mean too, and the plasma energy a root mean square.", "In our tests on 19 superconductors, which were without spin–orbit coupling, λ in PBEsol missed the value inferred from experiment by a factor of 1.4 on average.", "It's in PBEsol since we don't run r²SCAN's linear response with spin–orbit coupling."], "caution": "Some of these results are doubtful; see the notes after them.", "values": {"resistivity_300K_microohm_cm": 21, "resistivity_by_axis_300K_microohm_cm": {"a": 21, "c": 20}, "resistivity_rise_300K_percent_per_K": 0.37, "resistivity_77K_microohm_cm": 3.3, "resistivity_of_8nm_wire_along_best_of_three_axes_300K_microohm_cm": 48, "current_weighted_mean_free_path_300K_nm": 12, "drude_lifetime_300K_fs": 22, "electronic_thermal_conductivity_by_wiedemann_franz_300K_W_per_m_K": 35, "plasma_energy_eV": 3.3, "plasma_energy_by_axis_eV": {"a": 3.2, "c": 3.4}, "root_mean_square_fermi_speed_1e6_m_per_s": 0.5, "states_of_both_spins_at_fermi_level_per_eV_per_atom": 0.26, "electron_phonon_coupling_lambda": 0.18, "transport_electron_phonon_coupling": 0.2, "phonon_energy_below_which_half_of_the_transport_coupling_lies_meV": 16, "phonon_energy_below_which_half_of_the_resistivity_at_77K_lies_meV": 14}, "structure": {"cell": {"a": 6.603, "c": 5.582}, "sites": [["Rh", "6i", 0.2523, 0, 0.2471], ["Sn", "2c", "1/3", "2/3", 0], ["Sn", "3g", 0.5971, 0, 0.5], ["B", "1a", 0, 0, 0], ["B", "1b", 0, 0, 0.5]], "relaxed_in": "r²SCAN", "starting_structure": "a measured one from the Crystallography Open Database"}, "ground_state": {"method": "r²SCAN", "program": "dft", "energy_above_hull_meV_per_atom": 0, "magnetic_order": "none"}, "notes_on_the_results": {"notes": ["The values aren't for the structure given, but for the one to which it relaxes again in PBEsol without spin–orbit coupling, where its volume is 1.4% smaller.", "In μΩ cm, the resistivity is 1207 times the transport coupling, λ_tr, over the square of the plasma energy in eV, times 0.94 for how fully 300 K excites the phonons, and times 0.99 for the rest: the current favours the states that scatter least, and the bands change within kT of the Fermi level. The rise with temperature and the value at 77 K are by Ziman's formula, which at 77 K lay 10 to 80% above the full Boltzmann equation in our tests.", "The wire is a square one along c, the best of three directions at right angles, whose walls scatter every electron diffusely. Wires in other directions may differ: in our two tests on cubic metals, they gave up to 7% more in NiAl, and about twice as much in ReO₃.", "The mean free path isn't scaled to the converged plasma energy, and its convergence with the mesh for the Fermi surface wasn't checked. With an eighth of the points on the mesh for the Fermi surface, the resistivity comes out within 1%, and the wire's differs by 1%. The full mesh's density of states is within 3% of the converged one. The phonons' own mesh wasn't refined."]}, "run_times": {"this_property": ["PBEsol single point, 2 runs (13 atoms): 6 s (4×4×4 k-mesh) and 22 s (576 k-points) on 4 vCPUs (AMD EPYC).", "PBEsol relaxation (13 atoms, 252 k-points, 5 steps): 25 s on 4 vCPUs (AMD EPYC).", "PBEsol+SOC DFPT electron–phonon coupling with its ground state, Boltzmann resistivity and Eliashberg equations (13 atoms, 6×6×6 k-mesh, 2×2×2 q-mesh, 16×16×16 fine k- and q-mesh): 94 min on 60 vCPUs (Intel Xeon).", "Together these used 94 vCPU-hours."]}}